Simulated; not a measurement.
{"formula": "MgV4S8", "space_group": "R-3m", "property": "electric field gradients and quadrupole couplings", "method": {"name": "r²SCAN", "program": "dft", "known_error": "In our tests on 74 crystals, none a known magnet or with a U, 83 quadrupole couplings lay typically 10% from the measured ones, but small ones can be far off, and in four salts with nearly degenerate d orbitals Fe's Mössbauer splittings were mostly 1.6 to 3 times too large."}, "notes": ["The gradients are for atoms at rest. Vzz is the tensor's principal value of largest size. A coupling is the size of eQVzz/h, for the isotope's tabulated quadrupole moment Q (Stone, IAEA, INDC(NDS)-0833, 2021). A site's number counts its element's sites in the structure's order.", "The gradients are those of the magnetic state, whose order, uneven filling of the orbitals or slight distortion can give a site a gradient or an asymmetry that the structure's symmetry forbids. Where it makes a site's atoms differ, the largest is given. An NQR line leaves out the hyperfine field of that order, which would split it.", "The remaining notes are on the crystal's structure and ground state.", "Without a U, r²SCAN can turn an insulating sulfide or selenide with moments into a metal, as r²SCAN did GaV₄S₈ in our tests, though most such metals had no gap in HSE06 either.", "r²SCAN can give a metal moments that are too large, or that the real one lacks, and can choose the wrong order."], "caution": "Some of these results are doubtful; see the notes after them.", "structure": {"cell": {"a": 6.667, "c": 18.722}, "sites": [["Mg", "3a", 0, 0, 0], ["V", "3b", 0, 0, 0.5], ["V", "9d", 0.5, 0, 0.5], ["S", "6c", 0, 0, 0.241], ["S", "18h", 0.1667, 0.8333, 0.5766]], "relaxed_in": "r²SCAN", "starting_structure": "a calculated one from the Materials Project"}, "values": {"sites": {"Mg": {"Vzz_1e21_V_per_m2": -0.35, "asymmetry": 0.0, "isotope": "25Mg", "quadrupole_coupling_size_MHz": 1.7, "highest_NQR_line_MHz": 0.51}, "V1": {"Vzz_1e21_V_per_m2": -4.95, "asymmetry": 0.0, "Vzz_axis": "along c", "isotope": "51V", "quadrupole_coupling_size_MHz": 6.23, "highest_NQR_line_MHz": 1.33}, "V2": {"Vzz_1e21_V_per_m2": 5.33, "asymmetry": 0.38, "Vzz_axis": "at 15° to its shortest bond (to S)", "isotope": "51V", "quadrupole_coupling_size_MHz": 6.71, "highest_NQR_line_MHz": 1.42}, "S1": {"Vzz_1e21_V_per_m2": -3.7, "asymmetry": 0.0, "isotope": "33S", "quadrupole_coupling_size_MHz": 6.2, "highest_NQR_line_MHz": 3.1}, "S2": {"Vzz_1e21_V_per_m2": 2.45, "asymmetry": 0.72, "isotope": "33S", "quadrupole_coupling_size_MHz": 4.11, "highest_NQR_line_MHz": 2.23}}}, "ground_state": {"method": "r²SCAN", "program": "dft", "energy_above_hull_meV_per_atom": 57, "magnetic_order": "antiferromagnetic", "kind_of_order_is_decided_in_this_method": false}, "notes_on_the_results": {"notes": ["By Löwdin's projections, V1's d orbitals hold 3.71 electrons, and dxy + dx²−y² − (dxz + dyz)/2 − dz² is −0.25, with z along the axis of Vzz; V2's d orbitals hold 3.69 electrons, and dxy + dx²−y² − (dxz + dyz)/2 − dz² is +0.35, with z along the axis of Vzz. These counts move charge from anions to cations, so they compare only between sites with like neighbours, and to about 0.03 electron. A positive imbalance makes Vzz more positive, but uneven p orbitals, which aren't counted, often outweigh it.", "At Mg, S1 and S2, a coarser mesh of k-points may change the gradient by up to a quarter, or by 0.04 × 10²¹ V/m² where it is small.", "The remaining notes are on the crystal's structure and ground state.", "Another structure of this formula, one from the Materials Project in space group F-43m, lies 45 meV per atom below the crystal.", "The magnetic order is undecided, since the lowest states are too close to rank with confidence.", "Against the structure on which the magnetic orders were first compared, the lowest one's relaxation strains the crystal by up to 1.7%.", "The V ions lie on a symmetry axis and, by a rough count from the net moment, may have their d level partly filled, and no run started from a Jahn–Teller distortion that alternates from ion to ion. So r²SCAN could have missed a gap that needs such a distortion, or an order of the orbitals or charges."]}, "run_times": {"this_property": ["r²SCAN single point with electric field gradients, 2 runs (26 atoms, spin-polarised): 21 s (256 k-points) and 36 s (108 k-points) on 16 vCPUs.", "r²SCAN single point (26 atoms, 256 k-points, spin-polarised): 24 s on 16 vCPUs (AMD EPYC).", "Together these used 22 vCPU-minutes."]}}